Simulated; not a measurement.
{"material": "Mg(0001) on RuO₂(110) (rutile structure)", "family": "metal films on ceramics with which they would react", "design": {"metal": "Mg(0001)", "substrate": "RuO2(110)"}, "interface": "Mg(0001) on RuO₂(110) (rutile structure)", "metal_structure": "hcp", "model": "A clean film on a clean face, at 0 K. It is strained to a common cell with at least six of its atoms to a layer, and never to a smaller one or a multiple of that, even where the two lattices match, so it usually meets the face at many different sites. The work of adhesion is the work to part them, or twice the metal's surface energy if that is less. The contact angle follows from it by the Young–Dupré equation.", "method": "r²SCAN+rVV10 with PAW at 450 eV, in the DFT code. The learned potential PET-MAD searched for the face's reconstruction and the film's placing, and DFT relaxed the lowest that it found, with the ceramic's lower half held and the film's outer layers rigid. There is no dipole correction. Each material's crystal and surface energy, and an insulator's band edges, were calculated once beforehand, and aren't among this design's timed runs.", "check_against_measurements": {"summary": "This method failed its check. On 45 pairs that would react, changes in the work of adhesion were 1.3 J/m² from those of liquid drops, mostly read at second hand, where 0.45 was allowed and predicting none gives 0.94. Under half of the large changes had the right sign. The drops' works were divided by 0.78, for temperature. A real drop lies on the products of its reaction, while this film lies on the unreacted crystal. The angle was not scored, and the height and any barrier are unchecked.", "properties": {}}, "caution": "Some of these results are doubtful; see the notes after them.", "work_of_adhesion_J_per_m2": 1.33, "work_to_part_J_per_m2": 3.28, "work_to_part_before_sides_relax_J_per_m2": 5.25, "work_to_part_by_PET_MAD_J_per_m2": 2.86, "given_back_as_sides_relax_J_per_m2": {"film": 0.28, "ceramic": 1.69}, "contact_angle_degrees": 0, "metal_surface_energy_J_per_m2": 0.66, "ceramic_surface_energy_mean_of_both_faces_J_per_m2": 1.71, "first_layer_above_highest_ceramic_atom_angstrom": 0.86, "first_layer_to_nearest_ceramic_atom": {"Mg–O": {"least_angstrom": 1.88, "mean_angstrom": 2.25, "film_atoms": 12, "film_atoms_near_the_least": 9, "near_means_within_angstrom": 0.35}, "Mg–Ru": {"least_angstrom": 2.65, "mean_angstrom": 2.82, "film_atoms": 12, "film_atoms_near_the_least": 10, "near_means_within_angstrom": 0.35}}, "in_the_top_angstrom_of_a_cell_of_the_bare_face": "1 O", "area_angstrom2": 98.0, "film_principal_strains": [-0.0079, -0.062], "angle_as_laid_between_film_shortest_in_plane_bond_and_face_shortest_repeat_degrees": 31.4, "k_mesh": [4, 2, 1], "crystals": ["RuO₂ is indexed in P42/mnm, with a = 4.467 Å, c = 3.104 Å, as DFT relaxed it. It started from the Crystallography Open Database's entry 9007541, which PET-MAD relaxed first."], "structure_relaxed_by_PET_MAD": {"cell_angstrom": [[-6.317, 0.0, 0.0], [0.0, -15.519, 0.0], [0.0, 0.0, 29.069]], "elements": ["O", "O", "O", "O", "O", "Ru", "Ru", "Ru", "Ru", "Ru", "Ru", "Ru", "Ru", "Ru", "Ru", "O", "O", "O", "O", "O", "O", "O", "O", "O", "O", "O", "O", "O", "O", "O", "O", "O", "O", "O", "O", "Ru", "Ru", "Ru", "Ru", "Ru", "Ru", "Ru", "Ru", "Ru", "Ru", "O", "O", "O", "O", "O", "O", "O", "O", "O", "O", "O", "O", "O", "O", "O", "O", "O", "O", "O", "O", "Ru", "Ru", "Ru", "Ru", "Ru", "Ru", "Ru", "Ru", "Ru", "Ru", "O", "O", "O", "O", "O", "O", "O", "O", "O", "O", "O", "O", "O", "O", "O", "Mg", "Mg", "Mg", "Mg", "Mg", "Mg", "Mg", "Mg", "Mg", "Mg", "Mg", "Mg", "Mg", "Mg", "Mg", "Mg", "Mg", "Mg", "Mg", "Mg", "Mg", "Mg", "Mg", "Mg", "Mg", "Mg", "Mg", "Mg", "Mg", "Mg", "Mg", "Mg", "Mg", "Mg", "Mg", "Mg", "Mg", "Mg", "Mg", "Mg", "Mg", "Mg", "Mg", "Mg", "Mg", "Mg", "Mg", "Mg"], "positions_angstrom": [[-3.16, -12.417, 5.5], [-3.16, -9.313, 5.5], [-3.16, -6.209, 5.5], [-3.16, -3.105, 5.5], [-3.16, -0.001, 5.5], [-0.001, -12.417, 6.749], [-0.001, -9.313, 6.749], [-0.001, -6.209, 6.749], [-0.001, -3.105, 6.749], [-0.001, -0.002, 6.749], [-3.16, -10.864, 6.582], [-3.16, -7.761, 6.582], [-3.16, -4.657, 6.582], [-3.16, -1.553, 6.582], [-3.16, -13.968, 6.582], [-5.114, -10.865, 6.62], [-5.114, -7.761, 6.62], [-5.114, -4.657, 6.62], [-5.114, -1.553, 6.62], [-5.114, -13.969, 6.62], [-1.205, -10.865, 6.62], [-1.205, -7.761, 6.62], [-1.205, -4.658, 6.62], [-1.205, -1.554, 6.62], [-1.205, -13.969, 6.62], [-3.159, -12.416, 7.896], [-3.159, -9.312, 7.896], [-3.159, -6.208, 7.896], [-3.159, -3.104, 7.896], [-3.159, -0.001, 7.896], [-0.0, -12.416, 8.608], [-0.0, -9.312, 8.608], [-0.0, -6.208, 8.608], [-0.0, -3.104, 8.608], [-0.0, -0.0, 8.608], [-3.159, -12.415, 9.824], [-3.159, -9.311, 9.824], [-3.159, -6.208, 9.824], [-3.159, -3.104, 9.824], [-3.159, 0.0, 9.824], [0.0, -10.863, 9.824], [0.0, -7.76, 9.824], [0.0, -4.656, 9.824], [0.0, -1.552, 9.824], [0.0, -13.967, 9.824], [-1.929, -10.863, 9.824], [-1.929, -7.76, 9.824], [-1.929, -4.656, 9.824], [-1.929, -1.552, 9.824], [-1.929, -13.967, 9.824], [-4.388, -10.863, 9.824], [-4.388, -7.76, 9.824], [-4.388, -4.656, 9.824], [-4.388, -1.552, 9.824], [-4.388, -13.967, 9.824], [0.0, -12.424, 11.109], [0.001, -9.307, 11.059], [0.001, -6.208, 11.073], [0.0, -3.109, 11.07], [0.0, 0.01, 11.056], [-3.157, -12.419, 11.78], [-3.153, -9.275, 11.742], [-3.154, -6.21, 11.739], [-3.155, -3.135, 11.739], [-3.157, -0.024, 11.815], [0.002, -12.424, 13.122], [0.003, -9.25, 13.044], [0.002, -6.228, 13.073], [0.001, -3.118, 13.068], [0.0, -0.11, 13.04], [-3.156, -10.818, 12.919], [-3.155, -7.721, 12.979], [-3.157, -4.679, 12.919], [-3.158, -1.625, 12.982], [-3.158, -13.958, 12.954], [-5.095, -10.826, 13.077], [-5.064, -7.735, 13.062], [-5.089, -4.674, 13.092], [-5.062, -1.616, 13.038], [-5.093, -14.02, 13.183], [-1.219, -10.826, 13.082], [-1.248, -7.736, 13.067], [-1.227, -4.675, 13.096], [-1.256, -1.618, 13.043], [-1.226, -14.018, 13.192], [-3.157, -11.901, 14.674], [-3.16, -9.214, 14.561], [-3.157, -6.075, 14.595], [-3.16, -3.357, 14.608], [-3.156, -0.193, 14.588], [-3.154, -7.636, 15.765], [-6.312, -7.598, 15.587], [-4.684, -10.427, 15.06], [-3.152, -12.634, 16.391], [-7.95, -10.422, 15.063], [-6.313, -12.568, 16.221], [-4.811, -14.836, 15.12], [-3.146, -17.354, 15.787], [-7.818, -14.84, 15.123], [-6.302, -17.528, 15.739], [-4.67, -20.248, 15.137], [-7.963, -20.245, 15.142], [-4.744, -7.299, 18.347], [-7.872, -7.3, 18.344], [-6.307, -9.893, 17.891], [-4.772, -12.463, 18.669], [-3.151, -9.912, 18.262], [-7.846, -12.462, 18.669], [-6.307, -15.072, 18.019], [-4.727, -17.652, 18.384], [-3.148, -15.051, 18.246], [-7.886, -17.652, 18.382], [-6.305, -20.22, 17.967], [-3.147, -20.238, 18.281], [-3.149, -8.017, 21.007], [-6.308, -8.017, 21.007], [-4.728, -10.603, 21.007], [-3.149, -13.19, 21.007], [-7.887, -10.603, 21.007], [-6.308, -13.19, 21.007], [-4.728, -15.776, 21.007], [-3.149, -18.363, 21.007], [-7.887, -15.776, 21.007], [-6.308, -18.363, 21.007], [-4.728, -20.949, 21.007], [-7.887, -20.949, 21.007], [-4.728, -7.154, 23.569], [-7.887, -7.154, 23.569], [-6.308, -9.741, 23.569], [-4.728, -12.328, 23.569], [-3.149, -9.741, 23.569], [-7.887, -12.328, 23.569], [-6.308, -14.914, 23.569], [-4.728, -17.5, 23.569], [-3.149, -14.914, 23.569], [-7.887, -17.5, 23.569], [-6.308, -20.087, 23.569], [-3.149, -20.087, 23.569]]}, "structure_relaxed_by_DFT": {"cell_angstrom": [[-6.317, 0.0, 0.0], [0.0, -15.519, 0.0], [0.0, 0.0, 29.069]], "elements": ["O", "O", "O", "O", "O", "Ru", "Ru", "Ru", "Ru", "Ru", "Ru", "Ru", "Ru", "Ru", "Ru", "O", "O", "O", "O", "O", "O", "O", "O", "O", "O", "O", "O", "O", "O", "O", "O", "O", "O", "O", "O", "Ru", "Ru", "Ru", "Ru", "Ru", "Ru", "Ru", "Ru", "Ru", "Ru", "O", "O", "O", "O", "O", "O", "O", "O", "O", "O", "O", "O", "O", "O", "O", "O", "O", "O", "O", "O", "Ru", "Ru", "Ru", "Ru", "Ru", "Ru", "Ru", "Ru", "Ru", "Ru", "O", "O", "O", "O", "O", "O", "O", "O", "O", "O", "O", "O", "O", "O", "O", "Mg", "Mg", "Mg", "Mg", "Mg", "Mg", "Mg", "Mg", "Mg", "Mg", "Mg", "Mg", "Mg", "Mg", "Mg", "Mg", "Mg", "Mg", "Mg", "Mg", "Mg", "Mg", "Mg", "Mg", "Mg", "Mg", "Mg", "Mg", "Mg", "Mg", "Mg", "Mg", "Mg", "Mg", "Mg", "Mg", "Mg", "Mg", "Mg", "Mg", "Mg", "Mg", "Mg", "Mg", "Mg", "Mg", "Mg", "Mg"], "positions_angstrom": [[-3.16, -12.417, 5.5], [-3.16, -9.313, 5.5], [-3.16, -6.209, 5.5], [-3.16, -3.105, 5.5], [-3.16, -0.001, 5.5], [-0.001, -12.417, 6.749], [-0.001, -9.313, 6.749], [-0.001, -6.209, 6.749], [-0.001, -3.105, 6.749], [-0.001, -0.002, 6.749], [-3.16, -10.864, 6.582], [-3.16, -7.761, 6.582], [-3.16, -4.657, 6.582], [-3.16, -1.553, 6.582], [-3.16, -13.968, 6.582], [-5.114, -10.865, 6.62], [-5.114, -7.761, 6.62], [-5.114, -4.657, 6.62], [-5.114, -1.553, 6.62], [-5.114, -13.969, 6.62], [-1.205, -10.865, 6.62], [-1.205, -7.761, 6.62], [-1.205, -4.658, 6.62], [-1.205, -1.554, 6.62], [-1.205, -13.969, 6.62], [-3.159, -12.416, 7.896], [-3.159, -9.312, 7.896], [-3.159, -6.208, 7.896], [-3.159, -3.104, 7.896], [-3.159, -0.001, 7.896], [-0.0, -12.416, 8.608], [-0.0, -9.312, 8.608], [-0.0, -6.208, 8.608], [-0.0, -3.104, 8.608], [-0.0, -0.0, 8.608], [-3.159, -12.415, 9.824], [-3.159, -9.311, 9.824], [-3.159, -6.208, 9.824], [-3.159, -3.104, 9.824], [-3.159, 0.0, 9.824], [0.0, -10.863, 9.824], [0.0, -7.76, 9.824], [0.0, -4.656, 9.824], [0.0, -1.552, 9.824], [0.0, -13.967, 9.824], [-1.929, -10.863, 9.824], [-1.929, -7.76, 9.824], [-1.929, -4.656, 9.824], [-1.929, -1.552, 9.824], [-1.929, -13.967, 9.824], [-4.388, -10.863, 9.824], [-4.388, -7.76, 9.824], [-4.388, -4.656, 9.824], [-4.388, -1.552, 9.824], [-4.388, -13.967, 9.824], [0.001, -12.425, 11.084], [0.0, -9.308, 11.034], [0.001, -6.214, 11.045], [0.0, -3.103, 11.048], [0.0, 0.008, 11.029], [-3.157, -12.425, 11.755], [-3.157, -9.275, 11.727], [-3.158, -6.219, 11.731], [-3.157, -3.123, 11.725], [-3.157, -0.008, 11.798], [0.002, -12.451, 13.134], [0.002, -9.289, 13.018], [0.002, -6.218, 13.048], [0.002, -3.115, 13.063], [0.002, -0.121, 13.011], [-3.156, -10.834, 12.87], [-3.156, -7.734, 12.96], [-3.156, -4.675, 12.895], [-3.156, -1.617, 12.955], [-3.156, -13.94, 12.95], [-5.09, -10.862, 13.038], [-5.076, -7.749, 13.107], [-5.087, -4.668, 13.076], [-5.048, -1.614, 13.049], [-5.086, -14.025, 13.146], [-1.222, -10.862, 13.037], [-1.236, -7.749, 13.103], [-1.226, -4.668, 13.074], [-1.265, -1.614, 13.048], [-1.226, -14.025, 13.147], [-3.156, -12.072, 14.549], [-3.154, -9.294, 14.539], [-3.155, -6.085, 14.58], [-3.156, -3.342, 14.591], [-3.156, -0.17, 14.582], [-3.148, -7.683, 15.718], [-6.305, -7.659, 15.367], [-4.697, -10.5, 15.001], [-3.154, -12.637, 16.346], [-7.928, -10.499, 15.001], [-6.313, -12.568, 16.204], [-4.83, -14.803, 15.066], [-3.153, -17.337, 15.777], [-7.798, -14.803, 15.066], [-6.312, -17.523, 15.655], [-4.67, -20.252, 15.1], [-7.957, -20.252, 15.099], [-4.746, -7.28, 18.329], [-7.874, -7.28, 18.33], [-6.311, -9.86, 17.81], [-4.762, -12.438, 18.648], [-3.152, -9.874, 18.217], [-7.861, -12.439, 18.648], [-6.311, -15.065, 18.003], [-4.733, -17.631, 18.402], [-3.152, -15.038, 18.238], [-7.89, -17.63, 18.402], [-6.312, -20.197, 17.954], [-3.153, -20.203, 18.254], [-3.152, -8.024, 20.983], [-6.31, -8.024, 20.983], [-4.731, -10.611, 20.983], [-3.152, -13.197, 20.983], [-7.89, -10.611, 20.983], [-6.31, -13.197, 20.983], [-4.731, -15.784, 20.983], [-3.152, -18.37, 20.983], [-7.89, -15.784, 20.983], [-6.31, -18.37, 20.983], [-4.731, -20.957, 20.983], [-7.89, -20.957, 20.983], [-4.731, -7.162, 23.546], [-7.89, -7.162, 23.546], [-6.31, -9.749, 23.546], [-4.731, -12.335, 23.546], [-3.152, -9.749, 23.546], [-7.89, -12.335, 23.546], [-6.31, -14.922, 23.546], [-4.731, -17.508, 23.546], [-3.152, -14.922, 23.546], [-7.89, -17.508, 23.546], [-6.31, -20.094, 23.546], [-3.152, -20.094, 23.546]]}, "work_of_adhesion_is_capped": "The calculated work to part is larger than the metal's own work of cohesion, so the work of adhesion is the latter. The work to part is the interface's, and a margin of under about 0.1 J/m² doesn't settle which would break first.", "notes_on_the_results": {"known_limit": "The work to part is the strained film's, while the metal's surface energy is the unstrained one. The contact angle, the cap on the work of adhesion and any interface energy therefore mix the two, and may be biased where the strain changes the film's area by over 5%, as it does in this cell. The size of that bias wasn't calculated. There is no Hubbard U, and no spin unless the metal is a magnet, so the oxide's metal ions at the cut face may be poorly described. ", "warnings": ["The ceramic's top, from which the height is taken, is at its highest O, and 0.44 Å above the bare face's. Of the atoms in its outer 1 Å, 5 of 5 O have risen by 0.39 to 0.44 Å.", "By PET-MAD's energies of known phases, these two would react, by 1.68 eV an atom. This is their contact before any new phase has grown."]}, "run_times": ["search of a film's placings with PET-MAD (138 atoms): 170 s on 16 vCPUs (AMD EPYC).", "r²SCAN+rVV10 relaxation of a slab, 5 runs (48 to 138 atoms): 22 to 1,251 s each on 16 vCPUs (AMD EPYC, Intel Xeon)."]}